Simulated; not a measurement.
{"formula": "Ba2SmReO6", "space_group": "Fm-3m", "property": "surface energy and work function", "of": {"face": "(1 1 1)", "termination": "half a plane of Sm, with Ba at 1.23 Å beneath it as cut"}, "method": {"name": "r²SCAN on a slab", "program": "our DFT code", "known_error": "In our r²SCAN tests on four faces of Fe and Ni, work functions were 0.25 to 1.0 eV too low, and Fe's mean surface energy matched measurement; other magnets' are untested."}, "notes": ["The slab was started in the crystal's magnetic order, and no other was tried at the face.", "The surface stress is rough: in our test on one face of a metal, it went from 0.8 to 1.9 N/m with the mesh and the thickness.", "The moments are sizes, for each element's outermost atoms, however deep those lie. Each is within a sphere whose radius is about 0.4 of its atom's shortest bond, so a change in that bond at the face changes the value by that alone.", "The cut leaves half of one plane on each side, and a face that ends in a whole plane can have very different values.", "The cut breaks 19.3 Ba–O (3.01 Å) and 9.6 Sm–O (2.28 Å) bonds per nm², for the two new faces together.", "The slab is bare and stoichiometric. A learned potential (PET-OMat) chose its cut and starting positions, from which r²SCAN relaxed it. A reconstruction may have been missed, and no other thickness was tried.", "The values leave out spin–orbit coupling.", "The remaining notes are on the crystal's structure and ground state.", "Sm is calculated as trivalent, with its 4f electrons held in the core, so their moment and levels are left out. Its PAW file is pslibrary's, regenerated with an added f projector that was set by agreement with VASP.", "Without a U, r²SCAN can turn an insulating oxide or halide with moments into a metal.", "The ground state's values with spin–orbit coupling are our DFT code's without it, plus the changes that VASP finds in r²SCAN, since our DFT code can't add it with our PAW files that hold 4f electrons in the core.", "The magnetic orders were compared without spin–orbit coupling, which is strong on Re, and can change which is lowest.", "r²SCAN can give a metal moments that are too large, or that the real one lacks, and can choose the wrong order."], "caution": "The crystal's structure or ground state is in some doubt; see the notes after the results.", "values": {"surface_energy_J_per_m2": 1.31, "work_function_eV": 2.74, "tensile_surface_stress_averaged_over_directions_N_per_m": 1.3, "outer_atoms_move_out_from_slab_middle_A": {"Sm": -0.15}, "moment_within_spheres_of_topmost_atoms_μB": {"Re": 0.58}, "their_moment_within_spheres_in_the_crystal_μB": {"Re": 0.85}}, "structure": {"cell": {"a": 8.483}, "sites": [["Ba", "8c", 0.25, 0.25, 0.25], ["Sm", "4a", 0, 0, 0], ["Re", "4b", 0.5, 0.5, 0.5], ["O", "24e", 0.269, 0, 0]], "relaxed_in": "r²SCAN", "starting_structure": "a calculated one from the Materials Project", "slab": {"atoms": 80, "thickness_A": 19.6, "surface_cell": {"a": 6.0, "b": 10.39, "gamma": 90.0}}}, "ground_state": {"method": "r²SCAN", "program": "our DFT code", "energy_above_hull_meV_per_atom": 0, "magnetic_order_without_4f_moments": "antiferromagnetic"}, "notes_on_the_results": {"notes": ["Another cut of this face gives 1.28 J/m², as the mean of its two sides.", "The remaining notes are on the crystal's structure and ground state.", "The Re ions lie on a symmetry axis and, by a rough count from the net moment, may have their d level partly filled. Uniform strains that split it led to no clearly lower state, but no run started from a Jahn–Teller distortion that alternates from ion to ion. So r²SCAN could have missed a gap that needs such a distortion, or an order of the orbitals or charges."]}, "run_times": {"this_property": ["The learned potential PET-OMat, first guess at the structure, which DFT may not use (20 atoms): 12 s on 4 vCPUs (AMD EPYC).", "The learned potential PET-OMat, screening and relaxations of candidate slabs, 4 runs: from 81 s (at most 96 atoms, 1 face) to 5.0 min (at most 96 atoms, 5 faces) on 16 vCPUs (AMD EPYC), summing to 12 min.", "Our DFT code, r²SCAN relaxation in a fixed cell, 4 runs (spin-polarised, cell with vacuum): from 3.2 min (40 atoms, 49 k-points, 8 steps) to 19 min (80 atoms, 28 k-points, 8 steps) on 16 vCPUs (AMD EPYC), summing to 33 min.", "Our DFT code, r²SCAN single point, 8 runs (spin-polarised): from 50 s (20 atoms, 700 k-points) to 19 min (80 atoms, 60 k-points, cell with vacuum) on 16 vCPUs (AMD EPYC), summing to 43 min.", "Our DFT code, r²SCAN single point with band energies (80 atoms, 36 k-points, bands at 14 k-points, spin-polarised, cell with vacuum): 8.2 min on 16 vCPUs (AMD EPYC).", "Together these used 26 vCPU-hours.", "These runs were for 4 cuts of its faces together."]}}